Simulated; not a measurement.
{"formula": "Sc3Rh5B2", "space_group": "P4/mbm", "property": "vacancy", "of": {"defect": "B vacancy", "charge": 0}, "method": {"name": "r²SCAN supercell, relaxed in a fixed cell", "program": "dft", "known_error": "In 25 pure metals the vacancy's energy was 0.3 eV from the measured one on average and up to 1.1 eV off; no alloy or metallic compound was checked, and of magnetic compounds only two oxides, whose O vacancies were 0.3 and 0.9 eV too high."}, "notes": ["It is in a supercell of 60 atoms that repeats every 9.3 Å.", "In the compound the chemical potential of B is at most its element's, and wherever it is lower, the vacancy costs less by as much."], "caution": "Some of these results are doubtful; see the notes after them.", "structure": {"cell": {"a": 9.447, "c": 3.091}, "sites": [["Sc", "2a", 0, 0, 0], ["Sc", "4g", 0.1747, 0.6747, 0], ["Rh", "2c", 0, 0.5, 0.5], ["Rh", "8j", 0.0714, 0.2231, 0.5], ["B", "4g", 0.3772, 0.8772, 0]], "relaxed_in": "r²SCAN", "starting_structure": "a measured one from the Crystallography Open Database"}, "values": {"formation_energy_with_its_atom_put_in_its_element_eV": 1.67, "the_same_with_no_atom_moved_eV": 1.85, "element_as": "α-rhombohedral B (space group R-3m)", "change_of_net_moment_muB": 0.0}, "ground_state": {"method": "r²SCAN", "program": "dft", "energy_above_hull_meV_per_atom": 0, "magnetic_order": "none"}, "notes_on_the_results": {"notes": ["The energy with no atom moved is rough, since it adds the gain by relaxing as found on the relaxation's coarser k-points.", "Relaxing moves the nearest atoms: 6 Rh by 0.03 Å outwards.", "The final run's finer k-points raised the vacancy's energy by 0.10 eV, which is included. A learned potential (PET-OMat) gave DFT its first guess, and found no other low minimum by pushing the atoms around this vacancy."]}, "run_times": {"this_property": ["The learned potential PET-OMat, relaxations of a supercell with a vacancy (59 atoms, 1 defect position): 25 s on 16 vCPUs (Intel Xeon).", "r²SCAN relaxation in a fixed cell, 2 runs (3×3×3 k-mesh, 4 steps): 42 s (60 atoms) and 43 s (59 atoms) on 16 vCPUs (AMD EPYC).", "r²SCAN single point, 5 runs: from 16 s (20 atoms, 540 k-points) to 1.7 min (59 atoms, 180 k-points) on 16 vCPUs (AMD EPYC), summing to 4.8 min.", "r²SCAN single point (20 atoms, 81 k-points): 16 s on 4 vCPUs (AMD EPYC).", "Together these used 1.8 vCPU-hours.", "Its runs, timed or not, include those on the perfect crystal, but not any shared ones behind its element's energy."]}}